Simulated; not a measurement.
{"formula": "Ta10Ge6B", "space_group": "P-31m", "property": "electric field gradients and quadrupole couplings", "method": {"name": "r²SCAN", "program": "dft", "known_error": "In our tests on 74 crystals, 83 quadrupole couplings of various elements lay typically 10% from the measured ones, and within 25% four times in five, though small ones can be far off."}, "notes": ["The gradients are for atoms at rest. Vzz is the tensor's principal value of largest size. A coupling is the size of eQVzz/h, for the isotope's tabulated quadrupole moment Q (Stone, IAEA, INDC(NDS)-0833, 2021). A site's number counts its element's sites in the structure's order.", "Spin–orbit coupling is left out, which can move the gradients at and beside Ta. In our tests it moved some heavy elements' by next to nothing, and Bi's in Bi₂Se₃ by over half."], "caution": "Some of these results are doubtful; see the notes after them.", "values": {"sites": {"Ta1": {"Vzz_1e21_V_per_m2": -20.1, "asymmetry": 0.0, "isotope": "181Ta", "quadrupole_coupling_size_MHz": 1539, "highest_NQR_line_MHz": 330}, "Ta2": {"Vzz_1e21_V_per_m2": -16.9, "asymmetry": 0.0, "isotope": "181Ta", "quadrupole_coupling_size_MHz": 1295, "highest_NQR_line_MHz": 278}, "Ta3": {"Vzz_1e21_V_per_m2": -13.7, "asymmetry": 0.75, "isotope": "181Ta", "quadrupole_coupling_size_MHz": 1047, "highest_NQR_line_MHz": 211}, "Ge": {"Vzz_1e21_V_per_m2": 8.88, "asymmetry": 0.86, "isotope": "73Ge", "quadrupole_coupling_size_MHz": 42.1, "highest_NQR_line_MHz": 6.58}, "B": {"Vzz_1e21_V_per_m2": -0.24, "asymmetry": 0.0, "Vzz_axis": "along c", "isotope": "11B", "quadrupole_coupling_size_MHz": 0.235, "highest_NQR_line_MHz": 0.118}}}, "structure": {"cell": {"a": 7.65, "c": 5.299}, "sites": [["Ta", "2c", "1/3", "2/3", 0], ["Ta", "2d", "1/3", "2/3", 0.5], ["Ta", "6k", 0.242, 0, 0.251], ["Ge", "6k", 0.3973, 0, 0.7465], ["B", "1a", 0, 0, 0]], "relaxed_in": "r²SCAN", "starting_structure": "a guess, made by putting other elements into another crystal's structure, and relaxing or resizing it with learned potentials"}, "ground_state": {"method": "r²SCAN", "program": "dft", "energy_above_hull_meV_per_atom": 0, "magnetic_order": "none"}, "notes_on_the_results": {"notes": ["By Löwdin's projections, B's p orbital along the axis of Vzz holds 0.97 electrons, and the two across it 0.90 each on average. These counts move charge from anions to cations, so they compare only between sites with like neighbours, and to about 0.03 electron. In our tests an imbalance of under 0.2 electron followed the gradient poorly.", "At Ta1, Ta2, Ta3 and Ge, a coarser mesh of k-points may change the gradient by up to a quarter, or by 0.04 × 10²¹ V/m² where it is small.", "Where the asymmetry is near 1, Vzz's sign and axis say little."]}, "run_times": {"this_property": ["r²SCAN single point with electric field gradients, 2 runs (17 atoms): 12 s (490 k-points) and 16 s (768 k-points) on 16 vCPUs (AMD EPYC).", "r²SCAN single point (17 atoms, 490 k-points): 20 s on 16 vCPUs (AMD EPYC).", "Together these used 13 vCPU-minutes."]}}